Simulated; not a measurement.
{"formula": "CsTlPuTe3", "space_group": "P2_1/m", "property": "magnetic ground state among collinear orders", "method": {"name": "r²SCAN+rVV10", "program": "dft", "known_error": "On compounds of Ce, Yb and the actinides in our tests, it told rightly whether a magnet has a net moment or is an antiferromagnet in 29 of 41, and gave moments to 30 of 43 that have no magnetic order."}, "notes": ["The moments are spins alone, and a site's is that within a sphere whose radius is about 0.4 of its atom's shortest bond.", "A label such as Te1 counts that element's sites, in the structure's order.", "The values with spin–orbit coupling rest on a further run, with no atom moved and the spins started along c. All the others leave it out. A small change in an actinide's spin doesn't show that the coupling matters little.", "The polarisation is averaged over about 0.1 eV.", "A partly filled 5f shell has several states in r²SCAN, and a calculation can end in one that is up to 0.1 eV per atom above the lowest, with another gap and another ranking of the magnetic orders. In our tests, r²SCAN's volumes for metals with moments on plutonium ran from 6% too small to 10% too large.", "The moments on plutonium are the spins alone, without the orbital moment, which opposes the spin and is usually as large or larger. The real moments on plutonium, and their order, may be quite different, and in many such metals they vanish. With five 5f electrons plutonium's real moment is about 1 μB at most, and with six it is zero, so a larger spin here doesn't mean a larger real moment.", "DFT can miss strong correlation in the 5f bands of plutonium, so the real states at the Fermi level may be quite different.", "r²SCAN+rVV10 can give a metal moments that are too large, or that the real one lacks, and can choose the wrong order."], "caution": "Some of these results are doubtful; see the notes after them.", "values": {"magnetic_order": "ferromagnetic", "kind_of_order_is_decided_in_this_method": false, "net_moment_μB_per_formula_unit": 4.46, "magnetisation_T": 0.22, "site_moments_μB": {"Pu": 4.74, "Te1": -0.1, "Te2": -0.16, "Te3": -0.1}, "spin_polarisation_at_fermi_level_percent": 79, "with_spin_orbit": {"sizes_of_spin_moments_μB": {"Pu": 4.5, "Te": 0.1}, "net_spin_moment_μB_per_formula_unit": 4.34}, "without_it_on_the_same_k_points": {"sizes_of_spin_moments_μB": {"Pu": 4.74, "Te": 0.12}, "net_spin_moment_μB_per_formula_unit": 4.43}, "list_of_orders_from_another_structure_or_filling": [{"order": "spins opposed in 3/4 of the Pu–Pu pairs at 4.47 Å, half at 8.96 Å and half at 9.06 Å", "energy_meV_per_magnetic_atom": -8.1}, {"order": "parallel spins", "energy_meV_per_magnetic_atom": 0}, {"order": "spins opposed in none of the Pu–Pu pairs at 4.47 Å, all at 8.96 Å and all at 9.06 Å", "energy_meV_per_magnetic_atom": 1.8}, {"order": "spins opposed in none of the Pu–Pu pairs at 4.47 Å, all at 8.96 Å and none at 9.06 Å", "energy_meV_per_magnetic_atom": 5.3}]}, "structure": {"cell": {"a": 10.357, "b": 4.454, "c": 10.697, "beta": 105.66}, "sites": [["Cs", "2e", 0.1818, 0.25, 0.2239], ["Tl", "2e", 0.1174, 0.25, 0.5526], ["Pu", "2e", 0.6478, 0.25, 0.1568], ["Te", "2e", 0.1418, 0.25, 0.8422], ["Te", "2e", 0.561, 0.25, 0.8567], ["Te", "2e", 0.6785, 0.25, 0.4501]], "relaxed_in": "r²SCAN+rVV10", "starting_structure": "a calculated one from the Alexandria database"}, "ground_state": {"method": "r²SCAN+rVV10", "program": "dft", "energy_above_hull_meV_per_atom": 66}, "notes_on_the_results": {"notes": ["By their coarse meshes of k-points, the list's energies can be several meV off.", "The runs in the list of orders had another structure, spin state or filling of the orbitals than the ground state, so their energies don't measure the coupling of its spins.", "The magnetic order is undecided, since an order that lay near or below parallel spins in rougher runs has no final run on this structure. The values are for the lowest that has one.", "This is the lowest state found from nine collinear starts. The list's distances and energies, per Pu, are from rougher runs with fewer k-points, on the structure to which parallel spins first relaxed. With the two compared states relaxed and with the full k-points, the best other state lies 7.4 meV per Pu higher. The list leaves out further states, from +5.4 up.", "Parallel spins gain 20 meV per Pu by a distortion that changes the crystal's symmetry, to which an opposed order led. Much of that gain may come from another filling of the f orbitals, and not from the atoms' moves.", "A distortion to a lower symmetry strains the crystal by up to 0.5% and shifts atoms by up to 0.02 Å, which is averaged out in the structure that is given.", "Another order, which lay 1.8 meV per Pu above parallel spins in the rougher runs, has no final run on this state's structure. So their lead may be smaller."]}}